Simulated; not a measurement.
{"formula": "Ba3PaF10", "space_group": "Cmcm", "property": "refractive index and optical absorption", "method": {"name": "r²SCAN by independent particles, moved to HSE06's gap, without excitons, local fields, phonons or spin–orbit coupling", "program": "dft", "known_error": "We have no test on magnets, and in our tests on 54 other crystals with direct gaps over 1.2 eV, it missed the refractive index measured below the gap by 3% on average."}, "notes": ["Spin–orbit coupling, which is left out, splits a partly filled f shell, and may change the gap and this spectrum markedly.", "The onsets share the error of HSE06's gap. We have no test on such magnets, and in our tests on four magnetic dioxides of actinides HSE06 missed the measured gap by 0.3 eV on average.", "Coordinates of k are in the reciprocal axes of the conventional cell.", "The remaining notes are on the crystal's structure and ground state.", "Few compounds of Pa have been made, so a missing competing phase is likelier than usual.", "A partly filled 5f shell has several states in r²SCAN, and a calculation can end in one that is up to 0.1 eV per atom above the lowest, with another gap and another ranking of the magnetic orders.", "r²SCAN puts the filled 5f levels of protactinium too high and the empty ones too low, so the real gap may be much wider than r²SCAN's, as it was by 1.5 to 2 eV in our tests of three dioxides.", "With spin–orbit coupling a gap in r²SCAN is usually too narrow, so it needn't be nearer the real one than the gap without.", "r²SCAN can choose the wrong magnetic order, or give one to a crystal that really has none."], "caution": "Some of these results are doubtful; see the notes after them.", "values": {"refractive_index_at_long_wavelengths": 1.53, "electronic_permittivity": 2.36, "refractive_index_at_589_nm": 1.54, "refractive_index_at_589_nm_by_polarisation": {"along a": 1.55, "along b": 1.53, "along c": 1.55}, "birefringence_at_long_wavelengths": 0.016, "birefringence_at_589_nm": 0.017, "abbe_number": 90, "onset_of_direct_absorption_at_1_per_μm_eV": 4.17, "onset_above_band_gap_eV": 0.92, "onset_of_direct_absorption_at_10_per_μm_eV": 9.18, "direct_absorption_at_589_nm_per_μm": 0, "efficiency_of_an_ideal_solar_cell_0.5_μm_thick_by_direct_absorption_percent": 0.1}, "structure": {"cell": {"a": 11.175, "b": 13.481, "c": 6.284}, "sites": [["Ba", "4c", 0, 0.1088, 0.25], ["Ba", "8g", 0.219, 0.3898, 0.25], ["Pa", "4c", 0, 0.6779, 0.25], ["F", "8e", 0.1356, 0, 0], ["F", "8f", 0, 0.4048, 0.0532], ["F", "8g", 0.1768, 0.5912, 0.25], ["F", "16h", 0.1232, 0.2267, 0.5238]], "relaxed_in": "r²SCAN", "starting_structure": "a guess, made by putting other elements into another crystal's structure, and relaxing or resizing it with learned potentials"}, "ground_state": {"method": "r²SCAN", "program": "dft", "energy_above_hull_meV_per_atom": 0, "magnetic_order": "ferromagnetic", "kind_of_order_is_decided_in_this_method": false}, "notes_on_the_results": {"notes": ["Every transition is moved up by 2.32 eV, which makes the least direct gap 3.25 eV, as in HSE06. That is also its band gap.", "The transition across r²SCAN's least direct gap, at the zone-boundary point k = (0, 1, 0.5), is forbidden or nearly so: its Kane energy 2|p|²/m is under 0.01 eV. No transition at that point up to 3.0 eV higher has a mean Kane energy of 1 eV.", "Direct absorption that is under 1 per μm, but can still matter in a thick piece, begins at the least direct gap of 3.25 eV.", "Some polarisation reaches 1 per μm at 4.15 eV, and each has done so by 6.96 eV. But they don't all reach it at once until 8.78 eV. By axis, it is first reached at 4.87 eV along a, 6.96 eV along b and 4.15 eV along c.", "Up to 10 eV, the mean ε₂, smoothed by 0.1 eV, has a peak of 0.85 at 9.7 eV.", "The shift exceeds the gap that it corrects, so the strength of the absorption near the edge is uncertain. Where that absorption is strong, the index is uncertain too, even at long wavelengths. In a magnet one shift for all transitions is crude, and those within an ion's own shell, which colour many such crystals, are missing. With Pa, spin–orbit coupling could lower the edge by anything from almost nothing to about 1.2 eV, and no value from this spectrum is corrected for that. If p, d or f levels of Pa form a band edge, spin–orbit coupling mixes them, which can brighten a weak or forbidden transition, though not one that parity forbids, and can shrink the spread between polarisations. r²SCAN misplaces the f levels of Pa, so the transitions from or to them are unreliable.", "The remaining notes are on the crystal's structure and ground state.", "The ground state's moments on protactinium are the spins alone, without the orbital moments that spin–orbit coupling brings. The real moments on protactinium, and their order, may be quite different, or they may vanish.", "The magnetic order is undecided, since the lowest states are too close to rank with confidence."]}, "run_times": {"this_property": ["HSE06 single point with band energies (28 atoms, 16 k-points, bands at 1 k-point, spin-polarised): 8.3 min on 16 vCPUs (Intel Xeon).", "HSE06 single point with band energies (28 atoms, 16 k-points, bands at 1 k-point, spin-polarised): 5.1 min on 32 vCPUs (Intel Xeon).", "PBEsol+U single point, 2 runs (28 atoms, 8 k-points, spin-polarised): 33 to 41 s each on 4 vCPUs (Intel Xeon).", "PBEsol+U search for the lowest filling of the orbitals (28 atoms, 8 k-points, spin-polarised, light settings): 2.9 min on 4 vCPUs (Intel Xeon).", "r²SCAN single point with independent-particle optics, 2 runs (28 atoms, 90 k-points, spin-polarised): 81 s (1 k-point for the optics, 92 empty bands) and 24 min (150 empty bands, k·p interpolation between the k-points) on 16 vCPUs (Intel Xeon).", "Together these used 12 vCPU-hours."]}}